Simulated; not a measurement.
{"material": "amorphous SiO₂/largely crystalline HfO₂ with an oxide layer of 75% Nb and 25% Zr", "family": "dipole layers between amorphous silica and largely crystalline hafnia", "design": {"dopant": "Nb", "codopant": "Zr", "share": 25}, "added_cations_1e14_per_cm2": {"Nb": 5.44, "Zr": 1.81}, "method": "Learned potentials made this structure. NEP89 quenched the two films, and PET-MAD relaxed them, and then, with every mass set to 25 u, melted the middle of the stack at 5000 K, held it at 3200 K for 4.5 ps, cooled it to 1400 K in 9 ps and then to 100 K, and relaxed it. r²SCAN at 500 eV (PAW, Γ point, dipole correction) then relaxed it for up to 12 steps, towards 0.12 eV/Å. Atoms tagged 0 stayed where the potentials put them, and those tagged 2 moved as one body. The undoped stacks' and crystalline oxides' values were calculated beforehand in the DFT code, with the same PAW files. A threshold shift is the vacuum step of a blank, which is the same stack with a layer of HfO₂, less this stack's.", "check_against_measurements": "This method missed its check: for six elements, differences between mean shifts were 0.32 V off, where 0.25 was allowed and predicting no change gives 0.44. That supports a large change's direction, and not its size. The other quantities are unchecked. No measured shift was compared for Nb. No measured shift was compared for Zr.", "limits": "There is no silicon channel, gate metal or fixed charge, and the layer was put at the interface by hand. The potentials have no explicit long-range electrostatics. PET-MAD's energies favour large dipoles more than r²SCAN's do, so it probably exaggerates differences between layers. The slab's free faces can set its gap. The melt's height is fixed by an assumed volume for each oxide, which the added thickness mostly repeats.", "note": "This is one small glass. Its step scatters from glass to glass by 0.6 to 1.2 V, depending on the layer, so only the mean of many is a prediction. A state's shares are as the DFT code divides it among the atoms, and another division would give other shares.", "zero_of_the_shifts": "The blank only adds HfO₂ to HfO₂, which should shift nothing, yet its vacuum step lies 0.26 ± 0.05 V from that of the stack with no layer, for an unknown cause. So the zero of these shifts is unsure by about that much, and those from the blank were mostly more negative than the measured ones. This layer's mean shift is negative from the blank and positive from the stack with no layer, so the calculation doesn't show which way it moves a threshold.", "threshold_shift_of_all_cells_V": {"mean": -0.156, "standard_error": 0.06, "cells": 126, "mean_from_the_stack_with_no_layer": 0.112}, "r2SCAN": {"vacuum_step_hafnia_less_silica_eV": -1.084, "slab_gap_eV": 3.263, "highest_filled_state_shares": {"O": 0.95, "Si": 0.0, "Hf": 0.05, "Nb": 0.0, "Zr": 0.0}, "lowest_empty_state_shares": {"O": 0.32, "Si": 0.01, "Hf": 0.09, "Nb": 0.58, "Zr": 0.0}, "threshold_shift_V": -0.285, "largest_force_left_eV_per_angstrom": 0.055, "dopants": {"Nb": {"effective_coordination_number": 4.83, "oxygen_bond_angstrom": 1.924, "share_of_its_oxygens_on_Si": 0.37, "share_of_its_oxygens_on_Hf": 0.67}, "Zr": {"effective_coordination_number": 4.83, "oxygen_bond_angstrom": 2.05, "share_of_its_oxygens_on_Si": 0.67, "share_of_its_oxygens_on_Hf": 0.33}}, "Si_O_Si_bridges": 38, "oxygens_on_one_Si": 20, "O_O_bonds": 0}, "structure_from_the_learned_potentials": {"cell_angstrom": [10.5, 10.5, 30.0], "elements": "O O Si O O O O Si Si O O Si O O O Si O O Si Si Si O O Si O O O Si O O Si Si O O O O O Si Si O O O Si Si O O Si O O Si O O O O O O O O O Si O Si Si O O O O Si Si O O Si Hf O O O Hf Hf O O O Hf O Hf O Hf Hf O O Hf Hf O O O O Hf O O O O Hf Hf O Hf Hf O O O O O O O O O Hf Hf Hf Hf O O O O O Hf O O Hf O O O O Hf O O O Hf Hf O O O Hf O O O O Nb Nb Nb O Zr O O O O Nb Nb O O O O O O O O Nb O O O Zr O O", "tags": "100010111010110001101101111100110011101101010001000101011110010100001000112212121111212222222122211212122112112211121222122111111112122211221221111111111111111111111111111", "positions_angstrom": [[0.037, 2.977, 10.642], [0.514, 7.755, 8.223], [7.578, 5.099, 6.261], [5.448, 2.96, 7.615], [9.613, 8.401, 11.936], [6.96, 9.418, 6.044], [1.385, 6.59, 12.348], [7.446, 6.572, 14.996], [2.784, 0.444, 9.722], [1.35, 4.02, 5.677], [10.309, 9.18, 14.478], [0.034, 3.964, 6.661], [1.342, 0.983, 10.115], [3.21, 10.448, 18.581], [3.249, 5.728, 5.907], [6.077, 6.374, 8.515], [7.47, 6.648, 5.687], [9.77, 6.567, 9.862], [10.3, 1.434, 10.176], [3.808, 7.034, 6.671], [2.105, 0.762, 15.03], [5.973, 4.692, 12.191], [5.039, 7.69, 5.842], [8.866, 7.64, 10.691], [1.603, 4.142, 13.366], [8.065, 8.835, 9.9], [6.881, 0.53, 10.921], [5.014, 4.959, 10.93], [6.71, 7.757, 7.948], [0.316, 5.029, 7.853], [6.794, 9.906, 9.759], [4.294, 9.077, 11.301], [4.504, 6.445, 8.045], [2.979, 3.756, 7.748], [8.44, 7.332, 13.975], [3.184, 7.958, 10.961], [7.459, 4.983, 14.362], [4.164, 3.02, 8.572], [0.806, 5.552, 13.46], [9.668, 0.867, 11.583], [4.05, 3.232, 5.424], [1.865, 6.025, 9.762], [5.555, 2.891, 6.009], [9.153, 8.704, 13.458], [9.461, 0.794, 8.855], [3.743, 1.508, 8.981], [9.966, 0.881, 7.326], [3.541, 10.494, 11.08], [0.534, 10.145, 7.013], [2.902, 4.169, 6.157], [2.411, 9.718, 8.752], [5.868, 6.047, 10.056], [6.595, 4.036, 5.497], [1.463, 1.36, 13.688], [0.008, 2.388, 7.049], [7.939, 4.945, 18.488], [6.013, 7.288, 15.03], [3.647, 5.495, 11.568], [4.776, 8.888, 12.856], [0.559, 6.25, 8.864], [9.084, 4.483, 6.096], [9.085, 5.253, 17.303], [1.488, 8.949, 7.667], [4.613, 3.74, 9.948], [8.576, 0.774, 6.516], [6.12, 1.372, 5.834], [6.996, 5.216, 7.796], [7.029, 0.372, 6.77], [2.492, 6.529, 11.178], [2.605, 8.134, 6.781], [6.599, 0.377, 8.394], [6.583, 7.89, 6.324], [7.224, 10.47, 15.357], [0.378, 9.407, 20.471], [6.539, 5.532, 24.568], [1.62, 0.284, 22.762], [4.168, 3.708, 20.37], [2.731, 9.031, 23.044], [6.2, 0.401, 18.164], [9.397, 3.783, 22.563], [10.271, 3.783, 19.394], [10.095, 1.917, 17.649], [6.422, 3.023, 16.624], [6.95, 6.51, 19.408], [4.097, 2.034, 24.532], [2.168, 0.257, 20.208], [0.145, 0.281, 24.149], [4.15, 0.285, 22.568], [9.346, 2.034, 24.523], [2.734, 2.034, 23.052], [7.981, 5.532, 23.04], [9.344, 5.537, 24.519], [6.541, 9.027, 24.568], [6.257, 3.194, 19.999], [1.288, 2.032, 24.576], [5.396, 0.279, 24.153], [4.148, 3.781, 22.568], [0.527, 1.298, 19.533], [5.152, 5.59, 19.968], [6.866, 3.78, 22.761], [4.706, 9.444, 17.83], [5.394, 7.279, 24.146], [3.138, 4.912, 16.492], [5.395, 3.78, 24.154], [7.983, 2.031, 23.045], [5.375, 8.008, 19.144], [2.828, 5.393, 20.935], [1.617, 3.782, 22.762], [2.942, 8.915, 20.866], [1.201, 2.991, 17.14], [9.395, 7.281, 22.556], [6.867, 0.281, 22.758], [8.315, 2.242, 18.661], [0.774, 8.2, 16.957], [7.917, 3.035, 15.209], [0.142, 3.782, 24.151], [9.326, 0.275, 20.259], [2.731, 5.534, 23.046], [1.287, 5.535, 24.57], [9.399, 0.286, 22.561], [8.616, 7.474, 19.001], [4.145, 7.28, 22.562], [6.54, 2.028, 24.572], [2.122, 6.732, 16.366], [7.983, 3.29, 11.543], [4.434, 2.656, 18.391], [8.475, 3.713, 20.268], [7.91, 5.615, 20.927], [8.302, 9.032, 16.186], [0.102, 5.744, 17.718], [2.402, 6.666, 18.694], [0.142, 7.282, 24.143], [8.263, 9.148, 20.916], [1.614, 7.282, 22.751], [4.097, 9.03, 24.518], [7.981, 9.031, 23.038], [9.771, 7.756, 20.562], [8.359, 1.882, 21.032], [6.865, 7.281, 22.751], [1.289, 9.029, 24.568], [3.718, 7.126, 20.241], [9.346, 9.033, 24.513], [4.096, 5.535, 24.523], [9.258, 3.796, 16.579], [3.178, 7.062, 14.584], [7.903, 4.929, 12.346], [1.168, 5.172, 19.32], [3.004, 3.198, 17.092], [9.594, 10.385, 18.127], [0.404, 2.738, 12.674], [7.88, 6.546, 11.424], [8.601, 1.282, 16.139], [2.937, 9.885, 14.782], [3.153, 1.832, 15.76], [6.365, 2.234, 18.289], [4.303, 8.459, 14.697], [8.004, 9.919, 13.523], [5.479, 9.019, 10.178], [2.578, 3.899, 19.047], [8.211, 6.29, 16.408], [3.694, 8.106, 16.74], [9.826, 5.028, 12.863], [3.025, 1.986, 20.9], [9.213, 2.541, 13.743], [10.136, 9.479, 16.437], [5.425, 9.81, 15.894], [0.85, 0.572, 16.182], [6.794, 1.645, 14.16], [7.866, 1.356, 12.354], [0.77, 6.135, 14.957], [0.322, 6.051, 20.67]]}, "structure_after_r2SCAN": {"cell_angstrom": [10.5, 10.5, 30.0], "elements": "O O Si O O O O Si Si O O Si O O O Si O O Si Si Si O O Si O O O Si O O Si Si O O O O O Si Si O O O Si Si O O Si O O Si O O O O O O O O O Si O Si Si O O O O Si Si O O Si Hf O O O Hf Hf O O O Hf O Hf O Hf Hf O O Hf Hf O O O O Hf O O O O Hf Hf O Hf Hf O O O O O O O O O Hf Hf Hf Hf O O O O O Hf O O Hf O O O O Hf O O O Hf Hf O O O Hf O O O O Nb Nb Nb O Zr O O O O Nb Nb O O O O O O O O Nb O O O Zr O O", "tags": "100010111010110001101101111100110011101101010001000101011110010100001000112212121111212222222122211212122112112211121222122111111112122211221221111111111111111111111111111", "positions_angstrom": [[0.04, 2.989, 10.582], [0.514, 7.755, 8.223], [7.578, 5.099, 6.261], [5.448, 2.96, 7.615], [9.59, 8.416, 11.884], [6.96, 9.418, 6.044], [1.361, 6.613, 12.297], [7.391, 6.584, 14.9], [2.78, 0.448, 9.718], [1.35, 4.02, 5.677], [10.283, 9.174, 14.407], [0.034, 3.964, 6.661], [1.336, 0.965, 10.138], [3.166, 10.451, 18.462], [3.249, 5.728, 5.907], [6.077, 6.374, 8.515], [7.47, 6.648, 5.687], [9.763, 6.558, 9.846], [10.298, 1.435, 10.161], [3.808, 7.034, 6.671], [2.044, 0.744, 14.945], [5.966, 4.657, 12.177], [5.039, 7.69, 5.842], [8.849, 7.629, 10.66], [1.583, 4.162, 13.31], [8.051, 8.818, 9.858], [6.836, 0.474, 10.906], [5.005, 4.959, 10.928], [6.71, 7.757, 7.948], [0.316, 5.029, 7.853], [6.774, 9.874, 9.728], [4.283, 9.069, 11.247], [4.504, 6.445, 8.045], [2.979, 3.756, 7.748], [8.377, 7.369, 13.899], [3.153, 7.974, 10.912], [7.442, 5.005, 14.267], [4.164, 3.02, 8.572], [0.776, 5.568, 13.396], [9.635, 0.896, 11.557], [4.05, 3.232, 5.424], [1.867, 6.008, 9.748], [5.555, 2.891, 6.009], [9.109, 8.731, 13.397], [9.461, 0.794, 8.855], [3.743, 1.508, 8.981], [9.966, 0.881, 7.326], [3.556, 10.501, 11.064], [0.534, 10.145, 7.013], [2.902, 4.169, 6.157], [2.411, 9.718, 8.752], [5.855, 6.039, 10.05], [6.595, 4.036, 5.497], [1.379, 1.363, 13.621], [0.008, 2.388, 7.049], [7.87, 4.91, 18.363], [5.942, 7.262, 14.947], [3.656, 5.53, 11.574], [4.783, 8.875, 12.79], [0.559, 6.25, 8.864], [9.084, 4.483, 6.096], [9.02, 5.251, 17.193], [1.488, 8.949, 7.667], [4.588, 3.741, 9.952], [8.576, 0.774, 6.516], [6.12, 1.372, 5.834], [6.996, 5.216, 7.796], [7.029, 0.372, 6.77], [2.49, 6.538, 11.155], [2.605, 8.134, 6.781], [6.599, 0.377, 8.394], [6.583, 7.89, 6.324], [7.157, 10.483, 15.284], [0.325, 9.344, 20.331], [6.488, 5.492, 24.433], [1.569, 0.244, 22.627], [4.117, 3.669, 20.244], [2.68, 8.991, 22.909], [6.153, 0.397, 17.961], [9.346, 3.743, 22.428], [10.202, 3.715, 19.22], [10.041, 1.94, 17.56], [6.336, 3.089, 16.516], [6.881, 6.474, 19.264], [4.045, 1.994, 24.397], [2.116, 0.215, 20.091], [0.093, 0.241, 24.014], [4.099, 0.245, 22.433], [9.294, 1.994, 24.388], [2.683, 1.994, 22.918], [7.93, 5.492, 22.905], [9.293, 5.497, 24.384], [6.489, 8.987, 24.433], [6.202, 3.161, 19.878], [1.237, 1.992, 24.441], [5.344, 0.239, 24.018], [4.096, 3.741, 22.434], [0.472, 1.261, 19.435], [5.078, 5.554, 19.825], [6.815, 3.74, 22.626], [4.656, 9.439, 17.718], [5.343, 7.239, 24.011], [3.08, 4.908, 16.393], [5.344, 3.74, 24.019], [7.932, 1.991, 22.91], [5.293, 7.986, 19.017], [2.76, 5.358, 20.799], [1.566, 3.742, 22.627], [2.886, 8.873, 20.73], [1.153, 2.983, 17.014], [9.343, 7.241, 22.422], [6.816, 0.241, 22.623], [8.24, 2.232, 18.539], [0.709, 8.184, 16.896], [7.831, 3.06, 15.12], [0.091, 3.742, 24.016], [9.271, 0.232, 20.135], [2.68, 5.494, 22.911], [1.235, 5.495, 24.435], [9.347, 0.246, 22.426], [8.54, 7.443, 18.88], [4.094, 7.24, 22.427], [6.488, 1.988, 24.437], [2.072, 6.73, 16.283], [7.952, 3.289, 11.369], [4.379, 2.636, 18.273], [8.414, 3.68, 20.148], [7.835, 5.59, 20.793], [8.241, 9.053, 16.086], [0.024, 5.735, 17.631], [2.329, 6.614, 18.567], [0.091, 7.242, 24.008], [8.218, 9.103, 20.789], [1.562, 7.242, 22.616], [4.046, 8.99, 24.383], [7.93, 8.991, 22.903], [9.714, 7.705, 20.43], [8.305, 1.848, 20.896], [6.814, 7.241, 22.616], [1.238, 8.989, 24.433], [3.655, 7.088, 20.104], [9.295, 8.993, 24.378], [4.044, 5.495, 24.388], [9.206, 3.803, 16.462], [3.107, 7.05, 14.493], [7.903, 4.89, 12.253], [1.102, 5.115, 19.2], [2.955, 3.186, 16.974], [9.509, 10.392, 18.02], [0.373, 2.77, 12.618], [7.856, 6.534, 11.373], [8.53, 1.311, 16.034], [2.859, 9.864, 14.671], [3.105, 1.804, 15.658], [6.307, 2.234, 18.152], [4.241, 8.446, 14.604], [7.983, 9.958, 13.46], [5.453, 8.986, 10.112], [2.514, 3.844, 18.932], [8.144, 6.301, 16.32], [3.631, 8.099, 16.647], [9.81, 5.05, 12.777], [2.977, 1.945, 20.773], [9.12, 2.638, 13.628], [10.088, 9.471, 16.353], [5.348, 9.786, 15.77], [0.796, 0.556, 16.096], [6.737, 1.662, 14.07], [7.811, 1.387, 12.285], [0.696, 6.135, 14.894], [0.238, 5.972, 20.55]]}, "run_times": ["melt and quench of 2 cells with the learned potential PET-MAD, 64 runs (171 atoms): 4,089 to 6,558 s each on 4 vCPUs (AMD EPYC).", "r²SCAN relaxation, 128 runs (171 atoms): 105 to 1,025 s each on 16 vCPUs (AMD EPYC, Intel Xeon).", "HSE06 single point, 4 runs (171 atoms): 503 to 756 s each on 16 vCPUs (AMD EPYC)."]}